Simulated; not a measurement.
{"formula": "DySb", "space_group": "Fm-3m", "property": "Mössbauer parameters", "of": {"nucleus": "121Sb"}, "method": {"name": "r²SCAN+rVV10", "program": "our DFT code", "known_error": "In our tests its isomer shifts missed 16 measured ones by 0.5 mm/s on average, and its quadrupole couplings missed 83 measured ones of various elements, three of them Sb's, by 10% in the median."}, "notes": ["The parameters are for atoms at rest. Velocities are for the γ ray of 37.13 keV.", "The isomer shift is against InSb, from the density at the nucleus by a straight line that is fitted to the measured shifts of 16 sites. In our tests that line put InSb itself at +0.47 mm/s, and not at zero. How well it ranks similar crystals hasn't been tested. Any hyperfine field from the 4f moments of Dy is left out.", "The values leave out spin–orbit coupling.", "The remaining notes are on the crystal's structure and ground state.", "Dy is calculated as trivalent, with its 4f electrons held in the core, so their moment and levels are left out. Its PAW file is pslibrary's, regenerated with an added f projector that was set by agreement with VASP.", "The ground state's values with spin–orbit coupling are our DFT code's without it, plus the changes that VASP finds in r²SCAN, since our DFT code can't add it with our PAW files that hold 4f electrons in the core."], "values": {"sites": {"Sb": {"isomer_shift_mm_per_s": 1.46, "quadrupole_coupling_mm_per_s": 0}}}, "structure": {"cell": {"a": 6.157}, "sites": [["Dy", "4a", 0, 0, 0], ["Sb", "4b", 0.5, 0.5, 0.5]], "relaxed_in": "r²SCAN+rVV10", "starting_structure": "a measured one from the Crystallography Open Database"}, "ground_state": {"method": "r²SCAN+rVV10", "program": "our DFT code", "energy_above_hull_meV_per_atom": 0, "magnetic_order_without_4f_moments": "none"}, "notes_on_the_results": {"notes": ["By Löwdin's projections, Sb's valence shell holds 1.52 s and 3.96 p electrons. These counts move charge from anions to cations, so they compare only between sites with like neighbours, and to about 0.03 electron. In a few test crystals an s electron was worth about −19 mm/s of shift, and a p electron +1."]}, "run_times": {"this_property": ["Our DFT code, r²SCAN+rVV10 single point with electric field gradients, 2 runs (2 atoms): 7 s (19×19×19 k-mesh) and 12 s (26×26×26 k-mesh) on 4 vCPUs (AMD EPYC).", "Our DFT code, r²SCAN+rVV10 single point (2 atoms, 15×15×15 k-mesh): 6 s on 4 vCPUs (AMD EPYC).", "Together these used 1.7 vCPU-minutes."]}}